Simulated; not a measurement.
{"formula": "Y6Cu8P8O3", "space_group": "C222", "property": "band gap", "method": {"name": "HSE06, without phonons or spin–orbit coupling", "program": "dft", "known_error": "In our tests HSE06 closed several narrow gaps, of up to 0.3 eV, and an optical one of 0.75 eV. A zero can also be false where the real crystal has a lower symmetry."}, "notes": ["The calculation keeps the crystal's symmetry, so it could miss a gap that needs orbitals or charges to order, or atoms to pair."], "values": {"band_gap_eV": 0.0}, "structure": {"cell": {"a": 5.446, "b": 26.042, "c": 5.445}, "sites": [["Y", "4k", 0.25, 0.25, 0.2501], ["Y", "8l", 0.2328, 0.4524, 0.7672], ["Cu", "4g", 0, 0.1525, 0], ["Cu", "4g", 0, 0.3484, 0], ["Cu", "4h", 0, 0.1558, 0.5], ["Cu", "4h", 0, 0.3475, 0.5], ["P", "8l", 0.2417, 0.1014, 0.2585], ["P", "8l", 0.248, 0.2936, 0.7528], ["O", "2a", 0, 0, 0], ["O", "2b", 0, 0.5, 0], ["O", "2c", 0.5, 0, 0.5]], "relaxed_in": "r²SCAN", "starting_structure": "a guess, made by putting other elements into another crystal's structure, and relaxing or resizing it with learned potentials"}, "ground_state": {"method": "r²SCAN", "program": "dft", "energy_above_hull_meV_per_atom": 69, "band_gap_eV": 0.0, "magnetic_order": "none"}, "run_times": {"this_property": ["HSE06 single point with band energies (25 atoms, 45 k-points, bands at 9 k-points): 2.7 min on 16 vCPUs (Intel Xeon).", "HSE06 single point (25 atoms, 45 k-points): 57 s on 16 vCPUs (Intel Xeon).", "Together these used 58 vCPU-minutes."]}}